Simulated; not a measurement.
{"formula": "C6H6N4S2", "space_group": "P2_1/c", "property": "lattice thermal conductivity", "of": {"temperature_K": 300}, "method": {"name": "the phonons' Boltzmann equation with three-phonon, four-phonon and isotope scattering, and wave-like tunnelling between branches, on forces from r²SCAN+rVV10", "program": "The DFT code, phono3py 4.13 and FourPhonon 1.3, with our own scripts for the force constants", "known_error": "In our tests near 300 K, some in PBEsol, crystals that were too anharmonic for this method or had imaginary modes came out at 0.3 to 4 times the measured value."}, "notes": ["An element's sites are numbered in the order in which the structure lists them.", "Wavevectors q are in the reciprocal axes of the conventional cell.", "The remaining notes are on the crystal's structure and ground state.", "In a crystal of molecules, the gap in r²SCAN+rVV10 was typically 35 to 45% narrower than by G₀W₀ in our tests."], "caution": "Some of these results are doubtful; see the notes after them.", "structure": {"cell": {"a": 5.102, "b": 11.245, "c": 8.08, "beta": 126.35}, "sites": [["C", "4e", 0.0394, 0.0069, 0.2843], ["C", "4e", 0.0604, 0.5307, 0.0953], ["C", "4e", 0.3455, 0.6701, 0.3301], ["H", "4e", 0.2133, 0.5581, 0.808], ["H", "4e", 0.3247, 0.204, 0.6134], ["H", "4e", 0.47, 0.1922, 0.4659], ["N", "4e", 0.281, 0.6233, 0.1609], ["N", "4e", 0.4453, 0.2404, 0.5624], ["S", "4e", 0.1425, 0.6034, 0.4204]], "relaxed_in": "r²SCAN+rVV10", "starting_structure": "a measured one from the Crystallography Open Database"}, "values": {"conductivity_W_per_m_K": null}, "ground_state": {"method": "r²SCAN+rVV10", "program": "dft", "energy_above_hull_meV_per_atom": 170, "magnetic_order": "none"}, "notes_on_the_results": {"notes": ["The conductivity isn't settled, since at 300 K the calculated widths of its phonons are on average 71.0% of their frequencies, counting none as over 100%, and we trust this perturbation theory only up to 8%. Without four-phonon scattering, whose calculated rates are unsure once they are so high, the mean width would be 19.2%. The fitted force constants give no imaginary phonon.", "Much of the heat would pass by tunnelling between modes, which this method overestimates in a crystal of weakly bound layers, chains or molecules. The solution itself came to 2.04 W/(m K), as a mean over directions. That and the figures below may be far off, and count as no values. In our tests, crystals that were too anharmonic mostly came out at 0.4 to 0.9 times their measured conductivities, but CuI at 4 times. The force constants were fitted to the forces in 70 randomly displaced supercells, with Born charges found by perturbation theory with r²SCAN.", "By direction, the solution came to 2.80 W/(m K) along a, 1.77 along b and 2.98 along c, and its principal values are 0.97, 1.77 and 3.38. The lowest lies 24° from the normal to b and c. The lowest isn't settled, since much of it is tunnelling between modes, which this method overestimates across weakly bound layers or chains. The middle principal value, 1.77, may be too high, since 96% of it is tunnelling between modes, which this method overestimates across weakly bound chains or molecules.", "The heat capacity is 1.77 MJ/(m³ K). In displacements as large as classical thermal motion's, the cubic forces are 12% of the harmonic ones. The strongest bonds set that figure, which says little of a loosely held atom. Over all the modes, most of which carry little heat, the phonons' widths are on average 71.0% of their frequencies, and would be 19.2% without four-phonon scattering. Four-phonon collisions make 62% of the scattering of those that carry the heat.", "Half of the heat is carried by phonons below 32 cm⁻¹, and nine tenths below 56, in a spectrum that reaches 3628 and whose widest gap runs from 1638 to 3265. Half is carried by free paths of over 2.4 nm, in modes that hold 0.28% of the heat capacity. Half is carried by phonons that are faster than 2.2 km/s, and half by those that live longer than 1.1 ps. These medians follow whichever modes still carry the heat, so more scattering can raise them.", "By frequency, 21% of the heat is carried below 20 cm⁻¹, and from there, in steps of 10 cm⁻¹, the shares are 26, 29, 11, 5, 2 and 2%, with 4% above 80. By branch, counted from the lowest at each wavevector, the first 6 carry 52, 20, 17, 4, 1 and 1%, and the other 102 together 5%.", "These are the 8 modes with the largest shares of the heat on this mesh of 135 wavevectors, each with its number of equivalent wavevectors, its frequency, speed and lifetime, and their joint share: branch 1 at q = (1/9, 0, −1/5), ×2, 21 cm⁻¹, 2.4 km/s, 5.0 ps, 10.7%; branch 1 at q = (1/9, 1/3, 0), ×4, 18 cm⁻¹, 2.2 km/s, 2.5 ps, 9.2%; branch 3 at q = (0, 1/3, 0), ×2, 32 cm⁻¹, 2.6 km/s, 2.5 ps, 8.8%; branch 1 at q = (1/9, 0, 0), ×2, 18 cm⁻¹, 1.8 km/s, 6.0 ps, 7.9%; branch 2 at q = (0, 1/3, 0), ×2, 32 cm⁻¹, 2.6 km/s, 1.8 ps, 6.3%; branch 1 at q = (1/9, 1/3, −1/5), ×4, 28 cm⁻¹, 2.2 km/s, 0.97 ps, 3.7%; branch 1 at q = (0, 1/3, 1/5), ×4, 20 cm⁻¹, 2.1 km/s, 1.1 ps, 3.6%; branch 1 at q = (0, 1/3, 0), ×2, 25 cm⁻¹, 2.4 km/s, 1.0 ps, 3.0%. The modes nearest Γ also stand for the longer waves that the mesh misses, so their shares, and those of the lowest frequencies, depend on the mesh. The four-phonon rates are sampled at random, so the lifetime and share of a mode that is scattered mostly that way can be far off.", "It would be 14% higher without four-phonon scattering, the same with one isotope of each element, and the same by relaxation times. Tunnelling between modes gives 97% of it, or 2.0 W/(m K), which is left out of the shares of the heat above. In grains of 100 nm, whose walls scatter every phonon, it is 2.04 W/(m K), or 100% as much. That includes 2.0 W/(m K) of tunnelling, which was calculated again with the walls' scattering added to the modes' widths. Of the heat in those grains, tunnelling aside, half is carried below 32 cm⁻¹ and nine tenths below 56, and the lowest three branches carry 88%. Tunnelling isn't calculated again for the mean values without four-phonon scattering and with one isotope of each element, but is held at 2.0 W/(m K).", "By the fitted force constants, the lowest optical mode at Γ is 55 cm⁻¹, with 38% of its kinetic energy on S, 34% on C (13% on C1 and 11% on C2) and 24% on N (13% on N2 and 12% on N1); and the lowest mode of the waves that double the cell, at q = (0, 1/2, 0), is 36 cm⁻¹, moving the atoms mostly along a, with 34% of its kinetic energy on C (12% on C3 and 12% on C1), 33% on S and 29% on N (16% on N2 and 13% on N1). Under 40 cm⁻¹ the fit can be off by tens of cm⁻¹, and can hide a weak instability. A mode can be low because its atoms are heavy, so these shares needn't show which atom is held most loosely.", "At 300 K its phonons are strongly damped. Heat then also shifts their frequencies, which is left out, and can change the value by a third or more. The widths and the four-phonon share may be too high, and the conductivity too low, since the crystal has stiff bonds, with phonons up to 3628 cm⁻¹, and where such bonds swing, as in a molecular ion, this method can overstate four-phonon scattering. Hydrogen's zero-point motion is large, and its effect on the force constants is left out. In our test, r²SCAN gave LiH 1.5 times its measured conductivity, and NaH 3 times a pressed pellet's.", "A separate calculation of its harmonic spectrum, by frozen waves, found no imaginary mode at its own wavevectors."]}, "run_times": {"this_property": ["Drawing of randomly displaced supercells: 4 s on 4 vCPUs (AMD EPYC).", "r²SCAN+rVV10 single point, 74 runs: from 6 s (108 atoms, 3 k-points) to 42 s (180 atoms, 6 k-points) on 16 vCPUs (Intel Xeon), summing to 18 min.", "r²SCAN DFPT permittivity and Born charges with their ground state (36 atoms, 48 k-points, further k-points of its own for the field's response): 49 s on 16 vCPUs (Intel Xeon).", "phono3py and FourPhonon, phonon Boltzmann transport with three-phonon scattering and randomly sampled four-phonon processes, after a fit of force constants to given forces (36 atoms, 135 three-phonon q-points): 12 min on 16 vCPUs (AMD EPYC).", "Together these used 8.1 vCPU-hours."]}}